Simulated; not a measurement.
{"material": "amorphous SiO₂/largely crystalline HfO₂ with an oxide layer of Ca, at 3.6×10¹⁴ cations/cm²", "family": "thinner and thicker dipole layers between amorphous silica and largely crystalline hafnia", "design": {"dopant": "Ca", "codopant": null, "share": 50, "cations": 4}, "added_cations_1e14_per_cm2": {"Ca": 3.63}, "method": "Learned potentials made this structure. NEP89 quenched the two films, and PET-MAD relaxed them, and then, with every mass set to 25 u, melted the middle of the stack at 5000 K, held it at 3200 K for 4.5 ps, cooled it to 1400 K in 9 ps and then to 100 K, and relaxed it. r²SCAN at 500 eV (PAW, Γ point, dipole correction) then relaxed it for up to 12 steps, towards 0.12 eV/Å. Atoms tagged 0 stayed where the potentials put them, and those tagged 2 moved as one body. The undoped stacks' and crystalline oxides' values were calculated beforehand in the DFT code, with the same PAW files. A threshold shift is the vacuum step of a blank, which is the same stack with a layer of HfO₂, less this stack's. The blank's layer has as many cations as this one. What HSE06 adds to the blank is taken from a blank with eight. No cell was tested for whether bonds still join the silica to the hafnia.", "check_against_measurements": "At this dose the method failed its check. With La, Al and Y, mean shifts from the blank were 0.165 V off, where predicting no shift gives 0.166, though the three came out in the measured order. From the stack with no layer, which wasn't the check's zero, they were 0.05 V off. The measured values were interpolated or scaled from other doses, and the other elements and quantities are unchecked at this one. No measured shift was compared for Ca.", "limits": "There is no silicon channel, gate metal or fixed charge, and the layer was put at the interface by hand. The potentials have no explicit long-range electrostatics. PET-MAD's energies favour large dipoles more than r²SCAN's do, so it probably exaggerates differences between layers. The slab's free faces can set its gap. The melt's height is fixed by an assumed volume for each oxide, which the added thickness mostly repeats.", "note": "This is one small glass. Its step scatters from glass to glass by 0.6 to 1.2 V, depending on the layer, so only the mean of many is a prediction. A state's shares are as the DFT code divides it among the atoms, and another division would give other shares.", "zero_of_the_shifts": "The blank only adds HfO₂ to HfO₂, which should shift nothing, yet its vacuum step lies 0.21 ± 0.05 V from that of the stack with no layer, for an unknown cause. So the zero of these shifts is unsure by about that much, and those from the blank were mostly more negative than the measured ones.", "threshold_shift_of_all_cells_V": {"mean": -0.455, "standard_error": 0.08, "cells": 128, "mean_from_the_stack_with_no_layer": -0.241}, "r2SCAN": {"vacuum_step_hafnia_less_silica_eV": -1.173, "slab_gap_eV": 4.074, "highest_filled_state_shares": {"Si": 0.04, "O": 0.94, "Hf": 0.01, "Ca": 0.01}, "lowest_empty_state_shares": {"Si": 0.0, "O": 0.4, "Hf": 0.6, "Ca": 0.0}, "threshold_shift_V": -0.165, "largest_force_left_eV_per_angstrom": 0.111, "dopants": {"Ca": {"effective_coordination_number": 4.49, "oxygen_bond_angstrom": 2.337, "share_of_its_oxygens_on_Si": 0.6, "share_of_its_oxygens_on_Hf": 0.47}}, "Si_O_Si_bridges": 44, "oxygens_on_one_Si": 8, "O_O_bonds": 0}, "structure_from_the_learned_potentials": {"cell_angstrom": [10.5, 10.5, 28.0], "elements": "Si O O O O Si Si O O O Si O Si O O Si Si O Si Si O O O O O O O Si O O Si O O O O O O O Si O Si Si O O Si O Si O O O O Si O O O O Si O O O Si O O Si O O Si O O Si Si Si O O O O Hf O O Hf Hf O O O O O Hf O O O O O Hf O O O Hf O O O O O O Hf O O Hf Hf Hf O O O O O Hf O O Hf Hf Hf O O Hf O O Hf O O O O Hf Hf O O Hf O Hf O Hf Hf O Hf Hf O O Ca Ca O Ca O O Ca", "tags": "11111010010010001101010101001101001111001001101010010010000111100101101111211121121112111212112221221111212212122111111222222121212211222212222211111111", "positions_angstrom": [[8.292, 3.298, 14.183], [6.618, 8.657, 12.556], [1.709, 8.841, 12.23], [8.661, 10.026, 13.137], [9.405, 4.333, 14.661], [1.683, 9.349, 6.133], [9.161, 6.891, 9.817], [3.358, 4.165, 8.729], [4.925, 0.256, 5.891], [8.302, 8.113, 10.461], [9.61, 0.079, 6.318], [5.833, 0.377, 8.358], [3.584, 2.042, 11.759], [0.012, 7.313, 9.01], [5.95, 8.423, 5.561], [5.747, 9.278, 8.627], [8.358, 2.602, 10.151], [2.765, 3.124, 12.619], [7.364, 8.308, 6.405], [6.117, 3.375, 11.902], [2.105, 6.207, 7.977], [0.36, 3.996, 12.398], [8.967, 1.576, 6.139], [0.363, 9.196, 15.382], [4.511, 8.769, 7.682], [5.722, 8.999, 10.207], [7.072, 8.589, 7.989], [4.584, 9.181, 6.088], [8.599, 1.316, 11.125], [4.348, 6.895, 12.732], [1.116, 0.447, 8.438], [5.167, 2.059, 12.203], [8.209, 4.13, 6.83], [3.106, 8.949, 5.41], [8.797, 7.457, 13.656], [4.992, 4.518, 11.767], [6.916, 3.235, 10.507], [9.115, 1.944, 13.708], [8.014, 2.541, 7.062], [8.266, 6.064, 8.73], [7.861, 8.704, 13.701], [0.682, 6.831, 7.605], [0.907, 7.991, 6.527], [0.379, 0.672, 12.395], [6.794, 8.072, 11.056], [1.533, 2.036, 8.423], [9.254, 0.852, 12.513], [8.243, 2.182, 8.633], [1.422, 4.996, 10.206], [2.145, 10.183, 7.445], [6.48, 2.259, 6.654], [1.527, 10.279, 11.602], [10.131, 0.107, 7.875], [10.202, 5.732, 6.949], [7.277, 3.7, 12.971], [7.892, 6.78, 6.236], [8.597, 5.654, 7.18], [3.987, 2.076, 7.463], [8.492, 9.428, 5.998], [9.662, 5.994, 11.068], [1.624, 4.01, 13.437], [3.734, 6.309, 10.192], [9.642, 3.566, 10.192], [5.31, 1.259, 7.095], [0.48, 10.253, 5.439], [3.503, 2.091, 10.147], [3.064, 2.584, 8.661], [1.267, 10.438, 9.991], [6.253, 6.568, 10.921], [2.675, 5.5, 9.296], [4.779, 6.086, 11.44], [0.053, 4.639, 10.974], [10.385, 7.813, 18.56], [5.068, 2.811, 16.932], [1.916, 9.204, 20.776], [8.877, 10.095, 17.141], [6.946, 9.295, 17.047], [7.205, 2.45, 18.399], [8.914, 9.204, 20.775], [3.64, 9.503, 16.785], [1.622, 6.471, 18.221], [3.666, 8.878, 22.589], [5.381, 0.157, 16.803], [5.067, 8.235, 17.557], [3.63, 8.703, 15.023], [1.911, 1.231, 20.575], [0.081, 4.13, 16.309], [1.763, 3.195, 17.466], [3.697, 5.541, 18.939], [5.415, 3.952, 20.775], [9.871, 2.234, 16.989], [8.916, 3.956, 20.778], [5.608, 6.566, 18.469], [7.041, 10.485, 18.886], [3.664, 1.185, 22.529], [0.164, 6.437, 22.539], [3.666, 10.317, 21.058], [7.468, 7.53, 17.913], [7.165, 6.436, 22.534], [1.916, 3.956, 20.773], [0.214, 5.143, 19.021], [0.246, 0.318, 18.89], [3.651, 0.101, 18.847], [5.353, 1.401, 18.445], [0.167, 3.626, 22.588], [7.105, 9.008, 15.105], [5.414, 7.731, 22.165], [0.164, 10.319, 21.059], [6.884, 3.894, 17.04], [7.163, 3.626, 22.59], [1.966, 0.344, 16.813], [0.164, 8.879, 22.588], [8.912, 1.232, 20.578], [3.705, 2.631, 18.995], [3.615, 4.071, 17.512], [5.383, 5.36, 16.848], [1.273, 3.167, 14.791], [8.859, 1.198, 18.364], [9.055, 6.246, 18.354], [8.914, 7.732, 22.165], [8.916, 6.483, 20.581], [3.666, 6.436, 22.537], [5.414, 2.48, 22.164], [5.412, 1.231, 20.578], [0.164, 1.186, 22.531], [2.041, 1.488, 18.512], [7.163, 8.877, 22.589], [8.723, 4.654, 17.139], [5.412, 6.479, 20.581], [2.229, 8.308, 17.658], [8.915, 2.48, 22.164], [1.914, 7.733, 22.168], [7.306, 2.936, 15.395], [2.575, 5.563, 16.639], [0.165, 5.071, 21.066], [5.416, 9.202, 20.773], [3.666, 5.069, 21.063], [7.165, 1.184, 22.535], [0.38, 9.298, 17.292], [7.165, 5.068, 21.063], [1.913, 6.483, 20.584], [1.915, 2.48, 22.161], [7.166, 10.318, 21.061], [3.664, 3.626, 22.588], [7.101, 5.234, 18.951], [0.506, 1.001, 15.008], [4.077, 9.078, 12.885], [0.129, 6.156, 16.75], [0.46, 7.489, 13.822], [2.965, 0.542, 12.069], [1.972, 5.534, 13.785], [3.758, 6.414, 14.862]]}, "structure_after_r2SCAN": {"cell_angstrom": [10.5, 10.5, 28.0], "elements": "Si O O O O Si Si O O O Si O Si O O Si Si O Si Si O O O O O O O Si O O Si O O O O O O O Si O Si Si O O Si O Si O O O O Si O O O O Si O O O Si O O Si O O Si O O Si Si Si O O O O Hf O O Hf Hf O O O O O Hf O O O O O Hf O O O Hf O O O O O O Hf O O Hf Hf Hf O O O O O Hf O O Hf Hf Hf O O Hf O O Hf O O O O Hf Hf O O Hf O Hf O Hf Hf O Hf Hf O O Ca Ca O Ca O O Ca", "tags": "11111010010010001101010101001101001111001001101010010010000111100101101111211121121112111212112221221111212212122111111222222121212211222212222211111111", "positions_angstrom": [[8.265, 3.295, 14.15], [6.597, 8.652, 12.537], [1.696, 8.822, 12.21], [8.627, 10.02, 13.126], [9.383, 4.317, 14.636], [1.683, 9.349, 6.133], [9.163, 6.888, 9.817], [3.358, 4.165, 8.729], [4.925, 0.256, 5.891], [8.296, 8.107, 10.457], [9.61, 0.079, 6.318], [5.833, 0.377, 8.358], [3.576, 2.022, 11.75], [0.012, 7.313, 9.01], [5.95, 8.423, 5.561], [5.747, 9.278, 8.627], [8.342, 2.606, 10.144], [2.754, 3.096, 12.611], [7.364, 8.308, 6.405], [6.096, 3.366, 11.88], [2.105, 6.207, 7.977], [0.344, 3.947, 12.364], [8.967, 1.576, 6.139], [0.287, 9.146, 15.332], [4.511, 8.769, 7.682], [5.712, 8.985, 10.202], [7.072, 8.589, 7.989], [4.584, 9.181, 6.088], [8.592, 1.313, 11.103], [4.339, 6.868, 12.729], [1.116, 0.447, 8.438], [5.157, 2.047, 12.202], [8.209, 4.13, 6.83], [3.106, 8.949, 5.41], [8.767, 7.437, 13.605], [4.969, 4.502, 11.736], [6.887, 3.214, 10.485], [9.081, 1.936, 13.679], [8.014, 2.541, 7.062], [8.266, 6.064, 8.73], [7.836, 8.685, 13.675], [0.682, 6.831, 7.605], [0.907, 7.991, 6.527], [0.354, 0.642, 12.384], [6.786, 8.057, 11.045], [1.533, 2.036, 8.423], [9.229, 0.838, 12.495], [8.243, 2.182, 8.633], [1.417, 4.987, 10.196], [2.145, 10.183, 7.445], [6.48, 2.259, 6.654], [1.514, 10.265, 11.592], [10.131, 0.107, 7.875], [10.202, 5.732, 6.949], [7.267, 3.716, 12.93], [7.892, 6.78, 6.236], [8.597, 5.654, 7.18], [3.987, 2.076, 7.463], [8.492, 9.428, 5.998], [9.676, 6.0, 11.073], [1.596, 3.967, 13.414], [3.726, 6.318, 10.189], [9.607, 3.591, 10.174], [5.31, 1.259, 7.095], [0.48, 10.253, 5.439], [3.51, 2.077, 10.14], [3.064, 2.584, 8.661], [1.264, 10.43, 9.985], [6.246, 6.553, 10.912], [2.675, 5.5, 9.296], [4.77, 6.075, 11.429], [0.046, 4.633, 10.96], [10.326, 7.746, 18.539], [5.018, 2.745, 16.894], [1.838, 9.128, 20.719], [8.807, 10.026, 17.103], [6.876, 9.228, 17.014], [7.145, 2.376, 18.336], [8.836, 9.128, 20.718], [3.571, 9.434, 16.744], [1.553, 6.408, 18.19], [3.588, 8.802, 22.532], [5.311, 0.089, 16.755], [4.997, 8.165, 17.51], [3.568, 8.642, 14.984], [1.834, 1.156, 20.518], [0.041, 4.096, 16.292], [1.698, 3.102, 17.424], [3.617, 5.466, 18.881], [5.337, 3.877, 20.718], [9.805, 2.176, 16.943], [8.838, 3.88, 20.721], [5.529, 6.495, 18.414], [6.967, 10.413, 18.831], [3.587, 1.11, 22.472], [0.086, 6.362, 22.482], [3.589, 10.241, 21.001], [7.386, 7.457, 17.867], [7.088, 6.36, 22.477], [1.838, 3.88, 20.716], [0.136, 5.062, 18.957], [0.179, 0.237, 18.834], [3.577, 0.028, 18.791], [5.293, 1.332, 18.39], [0.09, 3.55, 22.531], [7.068, 8.96, 15.076], [5.337, 7.656, 22.108], [0.086, 10.243, 21.002], [6.825, 3.844, 17.003], [7.086, 3.551, 22.533], [1.895, 0.267, 16.76], [0.086, 8.804, 22.531], [8.835, 1.157, 20.521], [3.637, 2.556, 18.942], [3.537, 3.984, 17.462], [5.306, 5.303, 16.788], [1.235, 3.121, 14.759], [8.795, 1.132, 18.31], [8.982, 6.196, 18.301], [8.836, 7.657, 22.108], [8.838, 6.408, 20.524], [3.589, 6.36, 22.48], [5.337, 2.405, 22.107], [5.335, 1.156, 20.521], [0.087, 1.11, 22.474], [1.973, 1.4, 18.464], [7.085, 8.802, 22.532], [8.666, 4.597, 17.094], [5.335, 6.404, 20.524], [2.156, 8.23, 17.597], [8.837, 2.405, 22.107], [1.836, 7.658, 22.111], [7.255, 2.928, 15.338], [2.47, 5.463, 16.594], [0.088, 4.995, 21.008], [5.338, 9.127, 20.716], [3.588, 4.994, 21.006], [7.088, 1.109, 22.478], [0.308, 9.221, 17.239], [7.088, 4.992, 21.006], [1.836, 6.408, 20.527], [1.837, 2.405, 22.104], [7.088, 10.243, 21.004], [3.587, 3.551, 22.531], [7.019, 5.16, 18.891], [0.435, 0.967, 14.994], [4.042, 9.04, 12.862], [0.049, 6.137, 16.708], [0.427, 7.44, 13.784], [2.951, 0.524, 12.06], [1.947, 5.49, 13.747], [3.726, 6.348, 14.857]]}, "run_times": ["melt and quench of 2 cells with the learned potential PET-MAD, 64 runs (152 atoms): 1,801 to 5,402 s each on 4 vCPUs (AMD EPYC, Intel Xeon).", "r²SCAN relaxation, 128 runs (152 atoms): 85 to 883 s each on 16 vCPUs (AMD EPYC, Intel Xeon).", "HSE06 single point, 4 runs (152 atoms): 352 to 643 s each on 16 vCPUs (AMD EPYC, Intel Xeon)."]}